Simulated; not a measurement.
{"film": "amorphous In–Ga oxide (In:Ga = 3:1)", "atoms_in_a_cell": {"In": 54, "Ga": 18, "O": 108}, "method": "Plane-wave PAW calculations in our DFT code, on periodic amorphous cells of about 72 metal atoms, which a learned potential quenched and r²SCAN relaxed. The other methods are single points there, and the nuclei are at rest. DD-PBE0 has 1/ε∞ of exact exchange, and HISS is a double range-separated hybrid. DD-RSH-CAM has Thomas and Fermi's range here, counting the d shells, which isn't fitted to ε(q) as the published method's is. In the gaps that share is 0.255 and that range 1.28 Å⁻¹, while for ε∞ DD-PBE0's share is 1.11 over r²SCAN's ε∞ of the cell. The structures are from the one k-point (¼, ¼, ¼), and the levels and masses from a 2×2×2 mesh that includes Γ. Permittivities are by perturbation theory, with the field on a shifted 2×2×2 mesh. The middle of the smooth cutoff is at 540 eV, or 510 in the hybrids and 570 in TASK, and the ageing's trials were at 330.", "film's_making": "The film is modelled by 8 cubic, periodic and stoichiometric cells of 180 atoms, with no surface and no hydrogen of their own. A learned potential cooled each from a melt, at 10 K/ps from 1,900 to 700 K, at no pressure. r²SCAN relaxed the cells to zero pressure, though a cube keeps a shear stress of about 1 GPa, and aged them: it put a vacancy (neutral, and +2) or a proton at each O, or a hydride beside each metal atom, relaxed, undid that and relaxed again, and kept any form that was over 0.04 eV lower with no O–O or metal–metal bond. A wider search can still find lower ones. A sputtered or ALD film isn't made so, and its structure may differ.", "definitions": "The gap is from the highest filled level to the lowest empty one. The former is a localised tail state, so it isn't a Tauc gap. An edge's zero is the electrostatic potential within 0.5 Å of the O nuclei, less the free atom's, as a mean. It depends on the PAW datasets, so only changes between films in one method mean anything. Those aren't band offsets, since the zero moves with O's neighbours, as a core level does. The mass is the mean of three at the conduction band's minimum, with no carriers. The ions' part is harmonic and at fixed strain, and one soft mode can raise it greatly, so a film's is its cells' median. A metal atom is bonded to each O within 2.65 Å for In, 2.4 for Ga and 2.5 for Zn. The number of atoms that a state is spread over is the inverse of the sum of their shares' squares. Bragg strength is the mean of the three largest |⟨exp(ik·r)⟩|², and crystal-like atoms are counted by Steinhardt's q₆, each for the more ordered of the cations and the anions. A cell that passed 0.35 or 25% was dropped.", "known_errors": "In one cell of InGaZnO₄, Γ alone gave gaps within 0.05 eV (1.1%) of this mesh's in r²SCAN, TASK, HSE06, PBE0, DD-RSH-CAM and G₀W₀, and finer meshes raised r²SCAN's ε∞ by 0.4%. G₀W₀'s gap there, at Γ, was 21% wider from HSE06 than from r²SCAN. Before any ageing, eight cells of InGaZnO₄ that were three times as large had mean gaps at Γ 11 ± 4% narrower in r²SCAN and 7 ± 2% in HSE06 than eight of this size (with standard errors). So the gap isn't converged in size, probably since a larger cell holds a deeper tail state. In r²SCAN those cells were 1.3 ± 0.8% denser, and their mean bonds 0.1 to 0.2% longer. For ten cells drawn at random across the films, r²SCAN in VASP (at 600 eV, with its own PAW datasets) gave gaps at Γ 1.2 to 2.7% narrower than our DFT code's, and pressures of 0.8 to 1.1 GPa, which our DFT code's stiffnesses turn into 0.8 to 1.2% more volume. With harder datasets, at 750 eV and Γ alone, one of them had −0.6 GPa.", "lab_check": "Against measured films, r²SCAN's densities of InGaZnO₄, In₂O₃ and Ga₂O₃ were 2.3% off and the peaks of six bond lengths 0.9% (root mean squares), within our bars of 5 and 2%. Ten measured gaps, of eight compositions from In:Ga:Zn 1:0:1 to Ga₂O₃, were compared with the nearest of ours. On average HSE06's were 21% too narrow, which misses our bar of 15%, r²SCAN's 56%, TASK's 25% and those of G₀W₀ on r²SCAN 6%, while HISS's were 8% too wide, DD-PBE0's 9% and DD-RSH-CAM's 34%. A measured gap is an extrapolated onset, which leaves out the tail states that set these. HSE06's changes with composition were off by 18% of the measured changes (0.14 eV), within our bar of 50%. With no bar set, for InGaZnO₄ and Ga₂O₃ the root of DD-PBE0's ε∞ was 3 to 5% under the refractive index at 620 to 980 nm, and that ε∞ with the ions' part was 1 and 10% over the static permittivity. The masses and edges weren't checked.", "cell": 6, "structure_in_r²SCAN": {"cube's_side_Å": 13.2832, "positions_Å": ["In 9.193 4.084 8.611", "In 2.623 4.883 6.735", "In 9.744 6.630 6.562", "In 4.877 11.435 12.354", "In 7.927 1.010 3.704", "In 1.765 12.832 12.608", "In 3.797 1.050 1.405", "In 1.612 2.278 4.025", "In 1.500 13.144 9.171", "In 9.851 7.957 11.726", "In 12.428 3.666 6.417", "In 12.241 7.229 0.840", "In 3.233 4.701 2.341", "In 2.132 7.731 3.050", "In 8.991 3.446 5.495", "In 5.134 3.501 4.908", "In 3.879 6.552 9.965", "In 13.123 10.001 4.059", "In 3.917 11.826 7.360", "In 6.554 5.808 6.898", "In 3.006 10.234 9.998", "In 1.196 5.892 12.228", "In 12.860 9.552 11.832", "In 9.521 5.401 1.338", "In 13.033 4.654 2.465", "In 5.811 13.033 9.515", "In 10.677 7.859 3.649", "In 0.708 2.605 0.117", "In 10.880 2.036 0.138", "In 2.111 3.375 9.862", "In 5.834 9.172 8.328", "In 6.398 11.664 2.478", "In 5.130 8.494 2.110", "In 6.273 8.521 11.826", "In 7.565 6.207 3.760", "In 11.468 4.786 11.941", "In 12.146 2.351 9.907", "In 10.505 10.255 6.725", "In 7.285 11.697 6.290", "In 0.140 12.539 2.044", "In 13.263 7.154 6.075", "In 2.905 10.982 1.851", "In 10.039 11.230 3.987", "In 5.473 3.602 9.101", "In 6.602 0.799 13.007", "In 11.646 12.024 9.230", "In 8.245 4.124 11.776", "In 13.069 13.243 5.862", "In 2.593 8.736 12.659", "In 6.613 3.402 1.621", "In 10.070 0.599 6.934", "In 11.607 1.843 3.390", "In 9.162 0.928 10.603", "In 6.697 1.587 6.883", "Ga 3.047 1.689 6.920", "Ga 11.657 8.358 8.776", "Ga 4.431 0.223 4.560", "Ga 4.430 10.259 4.824", "Ga 7.210 6.303 9.859", "Ga 0.678 10.364 7.305", "Ga 0.148 5.543 8.965", "Ga 8.524 11.118 9.339", "Ga 5.420 5.811 12.994", "Ga 11.385 10.159 1.323", "Ga 3.121 8.356 7.045", "Ga 4.625 7.045 4.687", "Ga 7.377 8.885 5.217", "Ga 11.797 12.370 12.627", "Ga 9.339 12.759 1.221", "Ga 8.373 8.861 1.480", "Ga 8.447 10.874 12.352", "Ga 3.701 3.208 12.489", "O 7.080 2.541 4.898", "O 9.747 9.652 2.421", "O 10.296 11.445 0.270", "O 5.321 13.266 11.509", "O 4.315 9.400 11.566", "O 4.086 3.509 10.677", "O 3.355 1.137 3.411", "O 3.764 8.351 8.853", "O 7.431 10.488 8.044", "O 6.156 1.685 8.904", "O 11.403 6.719 5.287", "O 10.493 4.463 6.867", "O 8.629 6.290 11.125", "O 2.069 5.443 9.066", "O 5.118 2.291 0.241", "O 11.268 9.576 4.899", "O 6.819 9.796 1.700", "O 12.262 2.831 1.588", "O 0.673 8.109 4.400", "O 11.752 11.446 2.779", "O 8.748 10.387 5.499", "O 8.633 7.154 2.087", "O 8.540 12.328 2.884", "O 2.057 11.100 8.267", "O 5.851 12.820 7.279", "O 3.992 4.777 0.285", "O 11.780 1.663 6.253", "O 11.288 5.978 2.436", "O 8.421 8.979 12.902", "O 8.140 4.505 2.673", "O 9.902 11.724 8.158", "O 3.051 8.788 1.465", "O 2.164 12.942 1.425", "O 1.206 10.901 2.897", "O 10.295 3.605 10.326", "O 8.333 5.999 8.178", "O 4.294 9.790 6.744", "O 13.167 0.387 0.057", "O 5.201 12.659 0.958", "O 1.432 5.863 2.490", "O 10.973 12.324 5.691", "O 0.640 7.856 13.043", "O 6.682 10.590 11.802", "O 0.435 11.225 5.721", "O 12.297 10.069 8.159", "O 9.397 10.502 10.804", "O 11.280 8.938 13.130", "O 11.525 8.402 10.552", "O 5.437 5.784 8.745", "O 7.480 1.513 1.660", "O 7.966 2.001 11.862", "O 4.592 10.572 2.920", "O 12.419 11.599 11.042", "O 1.309 8.616 7.063", "O 3.584 6.694 6.324", "O 2.923 10.997 13.064", "O 2.956 6.819 11.778", "O 8.234 0.218 5.902", "O 8.766 2.372 7.400", "O 4.582 1.568 5.858", "O 7.897 12.785 9.847", "O 1.427 9.360 10.961", "O 3.132 3.229 7.934", "O 10.600 0.456 12.063", "O 12.959 3.764 8.556", "O 5.932 3.738 7.003", "O 6.231 7.904 3.860", "O 12.973 5.635 10.750", "O 3.240 0.376 8.169", "O 1.491 1.425 5.972", "O 9.829 3.841 13.207", "O 2.614 1.613 12.946", "O 10.585 6.389 12.985", "O 6.092 13.160 3.894", "O 4.015 6.608 2.941", "O 2.394 12.267 10.775", "O 6.525 7.959 6.644", "O 13.108 12.834 8.014", "O 9.743 2.082 4.169", "O 6.896 8.184 9.832", "O 7.384 4.254 9.884", "O 13.011 5.183 0.291", "O 6.296 10.420 4.929", "O 0.617 5.210 6.474", "O 5.672 6.362 11.252", "O 0.890 1.682 10.020", "O 12.323 2.819 12.004", "O 5.713 7.517 0.374", "O 4.803 11.111 9.221", "O 12.905 3.432 4.259", "O 7.981 12.464 0.011", "O 8.818 7.746 4.809", "O 12.911 11.069 0.311", "O 0.002 0.624 3.699", "O 6.934 4.739 0.033", "O 1.733 3.142 2.035", "O 10.770 0.861 9.188", "O 2.982 3.886 4.874", "O 3.716 11.964 5.258", "O 1.834 3.867 12.001", "O 12.227 8.708 2.358", "O 12.564 6.912 8.115", "O 10.173 8.395 7.688", "O 3.560 8.636 4.524", "O 5.725 5.564 4.928", "O 8.287 5.343 5.564", "O 4.957 3.583 2.826", "O 10.536 0.749 1.730"], "greatest_shear_stress_from_being_held_cubic_GPa": 1.4}, "network_in_r²SCAN": {"percent_of_atoms_by_their_number_of_bonds": {"In": {"4": 2, "5": 46, "6": 50, "7": 2}, "Ga": {"4": 56, "5": 33, "6": 11}, "O": {"2": 1, "3": 46, "4": 53}}, "bonds'_quartiles_Å": {"In–O": [2.115, 2.159, 2.236], "Ga–O": [1.845, 1.884, 1.97]}, "percent_of_linked_polyhedra_that_share": {"a corner": 73, "an edge": 27, "a face": 1}, "radius_of_a_cell's_widest_void_to_the_nuclei_Å": 2.5, "Bragg_strength": 0.14, "percent_of_crystal-like_atoms": 3, "mean_Bader_charges_e": {"In": 1.94, "Ga": 1.95, "O": -1.3}}, "edge_states_in_HSE06": {"highest_filled": {"atoms_that_it_is_spread_over": 22, "percent_on": {"In": 5, "Ga": 1, "O": 93}}, "lowest_empty": {"atoms_that_it_is_spread_over": 156, "percent_on": {"In": 40, "Ga": 7, "O": 53}}}, "warnings_on_these_values": ["permittivities: soft_polar_mode"], "values": {"gap, in eV": {"r²SCAN": 1.39, "TASK": 2.34, "HSE06": 2.37, "HISS": 3.29, "DD-PBE0": 3.1, "DD-RSH-CAM": 3.78, "G₀W₀ on r²SCAN": 2.67}, "valence edge against a reference at the O atoms, in eV": {"r²SCAN": -10.53, "TASK": -11.09, "HSE06": -11.26, "HISS": -12.28, "DD-PBE0": -11.7, "DD-RSH-CAM": -12.41}, "conduction edge against a reference at the O atoms, in eV": {"r²SCAN": -9.14, "TASK": -8.75, "HSE06": -8.89, "HISS": -8.99, "DD-PBE0": -8.6, "DD-RSH-CAM": -8.63}, "electron's effective mass, in m₀": {"r²SCAN": 0.211, "TASK": 0.263, "HSE06": 0.233}, "optical permittivity ε∞": {"r²SCAN": 4.29, "DD-PBE0": 3.92}, "ions' part of the static permittivity": {"r²SCAN": 12.8}, "density, in g/cm³": {"r²SCAN": 6.51}, "mean In–O bond, in Å": {"r²SCAN": 2.179}, "mean Ga–O bond, in Å": {"r²SCAN": 1.91}, "mean number of bonds of In": {"r²SCAN": 5.52}, "mean number of bonds of Ga": {"r²SCAN": 4.56}, "mean number of bonds of O": {"r²SCAN": 3.52}}, "ageing_in_r²SCAN": {"trials": 396, "of_which_lowered_the_cell": 0, "lower_forms_taken": 0, "each_cell's_fall_in_energy_eV": [0.0], "like_trials_afterwards_at_random_sites": 24, "falls_of_over_0.04_eV_in_those": []}, "note_on_the_runs": "A run of the ageing, or of its test, holds dozens to hundreds of relaxations, of which only the longest gives the steps and atoms below. A figure in a warning there is one run's.", "run_times": ["anneals by molecular dynamics, and relaxations with a learned potential, and not DFT, 7 runs (180 atoms): 164 to 1,114 s each on one shared H100.", "r²SCAN relaxation of the atoms and the volume, in our DFT code (180 atoms): 64 s on 16 vCPUs (AMD EPYC).", "r²SCAN relaxations that age the cell, in our DFT code, 2 runs (179 to 181 atoms): 237 to 1,213 s each on one H200.", "permittivities by perturbation theory, in r²SCAN and then DD-PBE0, in our DFT code (180 atoms): 195 s on one H200.", "single points in r²SCAN, TASK, HSE06, HISS, DD-PBE0, DD-RSH-CAM, with the search for lower states, in our DFT code (180 atoms): 254 s on one H200.", "G₀W₀ on r²SCAN, in our DFT code (180 atoms): 40 s on one H200.", "effective masses by perturbation theory, in r²SCAN, TASK and HSE06, in our DFT code (180 atoms): 28 s on one H200.", "r²SCAN relaxations that test the cell's ageing, in our DFT code (179 atoms): 87 s on one H200."]}